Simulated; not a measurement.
{"formula": "Y2HfSi2", "space_group": "P4/mbm", "property": "orbital make-up of the electronic states", "method": {"name": "r²SCAN, with Löwdin's projections of the states", "program": "our DFT code", "known_error": "In our tests on 61 crystals, our DFT code and VASP agreed within 0.05 eV on a centre and 1 point on a share nine times in ten, but another choice of orbitals often changes a share by 10 to 60% of itself, and typically moves a centre by 0.1 eV, or by 0.3 for an early metal's d and 0.7 for a metal's p."}, "notes": ["Our DFT code projects the states on free atoms' orbitals, made orthogonal by Löwdin's method, and our own script averages over energy, so counts and shares are approximate.", "A shell's centre is the mean energy of the middle 80% of its filled states, over all its element's atoms, and its marks are the means around their 10% and 90% points. Its count includes its share of the bonds, so a formally empty shell has one too.", "Energies are from the Fermi level, and states are counted down to −17 eV. A shell may have gaps between its marks, so its centre is a mean and needn't be a level. Weight in a distant band can pull a mark far out, and the centre too.", "Densities of states are of both spins, and are converged to about 5%, except beside narrow peaks and in dips. Those at the Fermi level are averaged over about 0.1 eV, so beside a steep edge they take in its tail.", "The rest of the states lies in shells that aren't named, such as most elements' outer s, or in no orbital, as between the atoms. Most metals' empty p shells aren't projected on, so their neighbours' counts and shares take in part of that weight.", "The d shell of Y is wide enough to take in part of the neighbours' states, so its weight in the filled states and at the Fermi level can be too high.", "These states are calculated without spin–orbit coupling, which would split Hf 5d."], "caution": "The crystal's structure or ground state is in some doubt; see the notes after the results.", "values": {"filled_shells": {"Y 4d": {"electrons_per_atom": 2.2, "centre_eV": -2.03, "lower_mark_eV": -6.3, "upper_mark_eV": -0.3}, "Hf 5d": {"electrons_per_atom": 2.8, "centre_eV": -1.47, "lower_mark_eV": -4.7, "upper_mark_eV": -0.2}, "Si 3p": {"electrons_per_atom": 3.1, "centre_eV": -2.57, "lower_mark_eV": -5.0, "upper_mark_eV": -1.1}}, "states_at_the_fermi_level_per_eV_per_atom": 0.75, "mean_states_per_eV_per_atom_in_ranges_from_the_fermi_level": {"−1.5 to 0 eV": 0.66, "−0.3 to 0 eV": 0.73, "0 to 0.3 eV": 0.73, "0 to 1.5 eV": 0.56}, "shares_at_the_fermi_level_percent": {"Hf 5d": 41, "Y 4d": 40, "Si 3p": 12, "the rest": 7}, "states_at_the_fermi_level_per_eV_per_atom_of_its_element": {"Y 4d": 0.75, "Hf 5d": 1.55, "Si 3p": 0.22}}, "structure": {"cell": {"a": 7.216, "c": 4.21}, "sites": [["Y", "4g", 0.1768, 0.6768, 0], ["Hf", "2b", 0, 0, 0.5], ["Si", "4h", 0.3774, 0.8774, 0.5]], "relaxed_in": "r²SCAN", "starting_structure": "a calculated one from the Alexandria database"}, "ground_state": {"method": "r²SCAN", "program": "our DFT code", "energy_above_hull_meV_per_atom": 103, "magnetic_order": "ferromagnetic"}, "notes_on_the_results": {"notes": ["Within 1.5 eV of the Fermi level the density of states, per eV and atom and averaged over about 0.1 eV, is highest (0.83) at −0.60 eV. It stays above half of that from −2.83 to +1.03 eV, which reaches beyond those 1.5 eV. Within 1.5 eV of the Fermi level it is lowest (0.36) at the upper end of that range.", "The remaining notes are on the crystal's structure and ground state.", "DFT often gives a metal weak moments that the real one lacks, so this one's may not be real."]}, "run_times": {"this_property": ["Our DFT code, r²SCAN single point with density of states (10 atoms, 225 k-points, 1,296-point k-mesh for the density of states, spin-polarised): 2.1 min on 16 vCPUs (AMD EPYC)."]}}